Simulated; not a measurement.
{"formula": "NaInO2", "space_group": "R-3m", "property": "the band gap in the modified Becke–Johnson potential, a semilocal stand-in for a hybrid", "method": {"name": "the mBJ potential, starting from the crystal as relaxed in r²SCAN", "program": "VASP 6.6.1", "run_in": "mBJ", "in_general": "Tran and Blaha's potential (2009) is made for gaps. It is self-consistent on the ground state's structure and magnetic order, without spin–orbit coupling. In our tests against measured gaps, it erred by 0.2 eV without bias for 29 common s–p semiconductors, where r²SCAN was 0.55 too low. mBJ averaged 0.7 too low for wide-gap insulators, 0.4 for empty d shells and 1.3 for copper(I). Open d shells can be far off. VASP gives the potential and its levels, and our own scripts find the band edges.", "caveats": ["The authors of mBJ fitted its two parameters to the measured band gaps of 23 solids, and this crystal may have been among them."]}, "structure": {"cell": {"a": 3.241, "c": 16.317}, "sites": [["Na", "3a", 0, 0, 0], ["In", "3b", 0, 0, 0.5], ["O", "6c", 0, 0, 0.2381]], "relaxed_in": "r²SCAN", "starting_structure": "a calculated one from the Materials Project"}, "values": {"band_gap_in_mBJ_in_eV": 4.25, "excess_of_the_least_direct_gap_over_the_band_gap_in_mBJ_in_eV": 0.06}, "notes_on_the_results": {"notes": ["Band gap in mBJ, by VASP, on the structure that r²SCAN gave: 4.25 eV, indirect, from the zone-boundary point k = (0, 0, 1.5) to Γ. The least direct gap is 4.31 eV, at Γ. Here k is in the reciprocal axes of the conventional cell.", "The potential's strength c, which follows from the cell's mean of |∇ρ|/ρ, is 1.45. Becke and Johnson's own potential has c = 1.", "Band gap in r²SCAN itself, by our DFT code in the ground state: 2.69 eV, indirect, from the zone-boundary point k = (0, 0, 1.5) to Γ."]}, "run_times": {"this_calculation": ["VASP, mBJ ground state and band-edge search (4 atoms, 196 k-points): 49 s on 16 vCPUs (Intel Xeon)."]}}